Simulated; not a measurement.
{"formula": "Gd2MoO6", "space_group": "C2/c", "property": "Bader charges", "method": {"name": "r²SCAN, with Bader's analysis of the density", "program": "our DFT code", "known_error": "In our tests on over 100 crystals, our DFT code's and VASP's mean charges of an element differed by 0.01 e in the median, and by about 0.3 e at most, in perchlorates, where our DFT code's match a calculation with all the electrons."}, "notes": ["Sites are numbered by element in the order of the structure's list, and are given only where an element's atoms differ by 0.05 e or more.", "A Bader charge is not an oxidation state: in a salt it's usually smaller, and in an alloy it also counts how the atoms share the space.", "Our own script averages the atoms' charges, and gives any maximum of the density on a bond between two like atoms of a non-metal or metalloid to those atoms.", "The remaining notes are on the crystal's structure and ground state.", "The gap in r²SCAN is typically 20 to 30% too narrow, by our tests.", "r²SCAN can choose the wrong magnetic order, or give one to a crystal that really has none."], "caution": "The crystal's structure or ground state is in some doubt; see the notes after the results.", "structure": {"cell": {"a": 16.543, "b": 11.182, "c": 5.421, "beta": 108.27}, "sites": [["Gd", "4e", 0, 0.1097, 0.25], ["Gd", "4e", 0, 0.6349, 0.25], ["Gd", "8f", 0.1689, 0.1166, 0.881], ["Mo", "8f", 0.1544, 0.3588, 0.4395], ["O", "8f", 0.073, 0.2367, 0.5862], ["O", "8f", 0.0808, 0.4668, 0.4848], ["O", "8f", 0.092, 0.0175, 0.0795], ["O", "8f", 0.1063, 0.2794, 0.1385], ["O", "8f", 0.2276, 0.2971, 0.7359], ["O", "8f", 0.2337, 0.4469, 0.3618]], "relaxed_in": "r²SCAN", "starting_structure": "a calculated one from the Materials Project"}, "values": {"mean_charges_e": {"Gd": 2.2, "Mo": 2.8, "O": -1.2}, "charges_of_unlike_sites_e": {"Gd1": 2.17, "Gd2": 2.22, "Gd3": 2.21, "O1": -1.35, "O2": -1.1, "O3": -1.37, "O4": -1.13, "O5": -1.15, "O6": -1.1}, "mean_basin_volumes_Å3": {"Gd": 14.2, "Mo": 9.4, "O": 13.5}}, "ground_state": {"method": "r²SCAN", "program": "our DFT code", "energy_above_hull_meV_per_atom": 0, "magnetic_order": "antiferromagnetic", "kind_of_order_is_decided_in_this_method": false}, "notes_on_the_results": {"notes": ["The remaining notes are on the crystal's structure and ground state.", "The magnetic order is undecided, since the lowest states are too close to rank with confidence."]}, "run_times": {"this_property": ["Our DFT code, r²SCAN single point with Bader charges (36 atoms, 105 k-points, spin-polarised): 2.0 min on 16 vCPUs (AMD EPYC)."]}}